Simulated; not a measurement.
{"property": "formation energy and charge levels of a defect in a 2D semiconductor or insulator", "host": "monolayer SnSe₂ (1T)", "formula": "SnSe2", "defect": "Nb on a site of Sn", "symbol": "Nb_Sn", "series": ["Atoms on a site of Sn, in monolayer SnSe₂, with what is put in changing", "Monolayers with Nb on the site of a cation, with the host changing"], "method": "Plane-wave PAW DFT in our DFT code, on a free-standing monolayer that repeats only in its plane, with no symmetry and no vibrations. r²SCAN+rVV10 made 55 rough relaxations in a cell of 36 sites at one k-point, from different sites, remade bonds, random moves and net spins, and from the lowest neutral shapes among 120 relaxations in a learned potential. The search had no starts from the learned potential PET-MAD. In 3,051 other cases its starts gave a neutral form over 0.1 eV (4% of a typical gap) below the other first starts' in 1.0%, and such a form of another defect in 2.4%. That test covered only neutral states. r²SCAN+rVV10 relaxed the lowest few at each charge in the main cell of 108 sites at Γ, and HSE06, which has no dispersion here, relaxed the lowest few of those, and each charge's shape at the next. r²SCAN+rVV10 also tried HSE06's lowest. rev-vdW-DF2 relaxed only r²SCAN+rVV10's lowest, or failing that HSE06's. Each of these three functionals has its own lattice, which is held. Forces were brought under 0.025 eV/Å. The charges from −2 to +2 were tried. The screened hybrid is a single point on HSE06's structure. It is r²SCAN with a share of exact exchange that follows the sheet's calculated screening, from 10% at short range to 100% at long range. Spin–orbit coupling is only in the values that name it, which are single points with any moment along the normal. Each listed charge's lowest state in the main cell was tested by our DFT code's search for lower electronic states. A charged cell is corrected to a lone defect by our own form of the dielectric-slab correction (after Komsa and others, Phys. Rev. X 4, 031044), with r²SCAN+rVV10's static polarisabilities and the far atoms' potentials.", "lab_check_and_known_error": "This kind missed its lab check for levels, sites and ionisation energies, and passed it for the type of doping. The levels were measured by tunnelling in Mo and W dichalcogenides on substrates, while these sheets are free, and are themselves uncertain by 0.1 to 0.35 eV. With spin–orbit shifts added, HSE06's one-electron levels missed 21 measured depths by 0.30 eV on average (14% of the gap, against a mark of 10%), mostly by being shallower, and ordered 87% of clearly different pairs rightly. Its charge transition levels missed 12 by 0.29 eV (15%), the screened hybrid's by 0.27 (14%), and both ordered only 55% rightly. HSE06 had the measured type of doping in 24 of 26 cases, and the site, shape or spin in 10 of 14, some of them measured on thicker crystals, and two hosts' ionisation energies missed by 3% on average. Before doubtful measurements were set aside those were 25 of 29, 10 of 15 and, for three hosts, 6%. No formation energy was checked against a measurement. In r²SCAN+rVV10, and mostly in Mo and W dichalcogenides, a cell about twice as large moved formation energies and levels by 0.02 eV on average (under 1% of the mean energy or gap), though a shallow carrier's can move by 0.2. In that functional VASP repeated 49 formation energies to 0.02 eV on average (0.7% of their mean size), and 99 levels to under 0.01 eV (0.3% of the gap). In 59 cases from across this kind, a search with three times the starts found an HSE06 state that was over 0.1 eV lower (4% of a typical gap) at 10 of 195 charges, by up to 0.85 eV, though at none in a Mo or W dichalcogenide.", "definitions": "A defect counts as named while its guests stay near their sites and no other atom leaves its own by most of a bond. Other defects of the same atoms, such as swaps, weren't searched in full. Charge transition levels are thermodynamic, between the lowest shapes and spins found at each charge, and include the weakly screened energy of charging a sheet in vacuum. Of the band gaps, only the screened hybrid's and G₀W₀'s have that energy too, so a level just beyond another method's edge (a negative depth) can be inside a free sheet's gap. The screened hybrid's depths can be a few tenths of an eV too large, as its gap is mostly wider than G₀W₀'s and lacks spin–orbit coupling. A substrate or a dielectric would narrow the gap, and make donors and acceptors shallower. A carrier spreads over the cell if its mean weight on the outer half of the atoms is over 60% of that on all. A charge that is only such a carrier isn't counted, and a method that doesn't hold a charge has no value for its levels. A defect that is positive at mid-gap acts as a donor, and one that is negative as an acceptor, while a neutral one may still be a deep trap. There two charges are given where a level lies within 0.1 eV, and a neutral defect's spread carrier counts as given up. The screening length is 2π times the in-plane polarisability. One-electron levels are Kohn–Sham eigenvalues above that method's valence band, aligned by the far atoms with no charge correction. They're among the ten bands on either side of the last filled one, less those that spread over the cell. Without spin or spin–orbit coupling each holds two electrons. HSE06's solid reservoirs have r²SCAN+rVV10's cells, which are scaled to its own minimum unless they hold layers, chains or molecules. In a limit that is rich in one of the host's elements, the monolayer sets the other's, and no further compound is considered. A method in which the monolayer is unstable against its elements has no such limits. Heights count from the bent sheet, and nearest atoms are in Å from the defect's middle, with z along the normal. Moments are Hirshfeld's. A small v is a vacancy.", "notes": ["At the charge +2, r²SCAN+rVV10 didn't hold a further hole at the defect.", "At the charge -2, HSE06 didn't hold a further electron at the defect."], "host_values": {"lattice_constants_Å": {"HSE06": [3.823], "r²SCAN+rVV10": [3.815], "rev-vdW-DF2": [3.848]}, "bonds_in_HSE06_Å": {"Sn–Se": [2.7]}, "band_gap_eV": {"HSE06": 1.52, "screened hybrid": 2.36, "r²SCAN+rVV10": 1.1, "rev-vdW-DF2": 0.71, "r²SCAN+rVV10 with spin–orbit coupling": 1.08, "G₀W₀ from r²SCAN, on HSE06's structure": 2.19}, "valence_band_from_the_vacuum_eV": {"HSE06": -6.58, "screened hybrid": -7.05, "r²SCAN+rVV10": -6.34, "rev-vdW-DF2": -6.17, "r²SCAN+rVV10 with spin–orbit coupling": -6.29}, "static_screening_length_in_r²SCAN+rVV10_Å": 57.8, "carriers_trapped_by_the_perfect_sheet": {"about": "In the same cells and methods, the sheet with no defect was searched for a pair of holes or of electrons that traps itself, from joined atoms and broken bonds, and in HSE06 for a single carrier, from a few distortions. A positive depth means that they are lower trapped than in the band, and a negative one that the state is metastable. No barrier to trapping was calculated, and none of this was checked against a measurement.", "states": [{"carriers": "two holes", "structure_in_HSE06": "Of the host's atoms, these have drawn together: Se–Se from 3.82 to 2.39 Å. Of the host's atoms, these have drawn apart: Se–Sn from 2.70 to 3.85 Å (×2). The sheet bends by 0.2 Å across the cell.", "transition": "(+2/0)", "above_the_valence_band_eV": {"HSE06": -0.08, "screened hybrid": 0.24, "r²SCAN+rVV10": -0.44}}]}, "formation_energy_eV_per_formula_unit": {"HSE06": -1.22, "r²SCAN+rVV10": -1.11, "rev-vdW-DF2": -0.81}}, "formation_energy_when_neutral_eV": {"from bcc Nb and α-Sn": {"HSE06": -1.05, "r²SCAN+rVV10": -0.91, "rev-vdW-DF2": -0.98}, "on the two limits": "They are lower bounds, since a guest's own compounds with the host's elements may form first, which can raise them by several eV.", "Sn-rich, with Nb from bcc Nb": {"HSE06": -1.05, "r²SCAN+rVV10": -0.91, "rev-vdW-DF2": -0.98}, "Se-rich, with Nb from bcc Nb": {"HSE06": -2.27, "r²SCAN+rVV10": -2.02, "rev-vdW-DF2": -1.79}}, "charge_with_the_Fermi_level_at_mid_gap": {"HSE06": "+1 or 0", "screened hybrid": "+1 or 0", "r²SCAN+rVV10": "0", "rev-vdW-DF2": "0"}, "charges_stable_within_the_gap": {"HSE06": [1, 0, -1], "screened hybrid": [1, 0, -1]}, "charge_transition_levels": [{"transition": "(+1/0)", "from_the_vacuum_eV": {"HSE06": -5.9, "screened hybrid": -5.96, "r²SCAN+rVV10": -5.89, "rev-vdW-DF2": -5.94, "r²SCAN+rVV10 with spin–orbit coupling": -5.88}, "above_the_valence_band_eV": {"HSE06": 0.68, "screened hybrid": 1.08, "r²SCAN+rVV10": 0.45, "rev-vdW-DF2": 0.23, "r²SCAN+rVV10 with spin–orbit coupling": 0.42}, "below_the_conduction_band_eV": {"HSE06": 0.84, "screened hybrid": 1.28, "r²SCAN+rVV10": 0.66, "rev-vdW-DF2": 0.48, "r²SCAN+rVV10 with spin–orbit coupling": 0.66}}, {"transition": "(0/-1)", "from_the_vacuum_eV": {"HSE06": -5.29, "screened hybrid": -5.35, "r²SCAN+rVV10": -5.29, "rev-vdW-DF2": -5.38, "r²SCAN+rVV10 with spin–orbit coupling": -5.28}, "above_the_valence_band_eV": {"HSE06": 1.28, "screened hybrid": 1.7, "r²SCAN+rVV10": 1.04, "rev-vdW-DF2": 0.8, "r²SCAN+rVV10 with spin–orbit coupling": 1.01}, "below_the_conduction_band_eV": {"HSE06": 0.24, "screened hybrid": 0.66, "r²SCAN+rVV10": 0.06, "rev-vdW-DF2": -0.08, "r²SCAN+rVV10 with spin–orbit coupling": 0.06}}], "agreement_of_the_methods": "HSE06, r²SCAN+rVV10 and rev-vdW-DF2 agree on the sign of the formation energy from the elements, and span 0.14 eV, or 13% of the largest. HSE06, screened hybrid, r²SCAN+rVV10 and rev-vdW-DF2 agree on its charge at mid-gap, though a level lies close to there. From the vacuum, the 4 functionals' (+1/0) levels span 0.07 eV, or 5% of HSE06's gap. From the vacuum, the 4 functionals' (0/-1) levels span 0.09 eV, or 6% of HSE06's gap.", "states": [{"charge": 1, "method": "HSE06", "net_spin_μB": 0, "structure": "One Nb lies 0.59 Å along the normal from a site of Sn, with 6 Se at 2.45 (×3) and 2.81 (×3) Å.", "Bader_charges_e": ["Nb +1.82"], "one_electron_levels_in_the_gap_eV": {"HSE06": ["1.26 (×2): empty, 59% on Se, 27% on Sn, 14% on Nb"], "r²SCAN+rVV10 with spin–orbit coupling": ["0.81 (×4): empty"]}, "charge_correction_eV": 0.54, "nearest_atoms": ["Nb 0.00 0.00 -0.68", "Se 1.72 -1.00 1.30", "Se -1.72 -1.00 1.30", "Se 0.00 1.98 1.31", "Se 0.00 -2.19 -1.76", "Se 1.91 1.11 -1.75", "Se -1.91 1.11 -1.74", "Sn -1.88 3.36 0.02", "Sn 1.88 3.36 0.02", "Sn 3.85 -0.05 0.01", "Sn -3.85 -0.05 0.01", "Sn 1.97 -3.31 0.01", "Sn -1.97 -3.31 0.01"]}, {"charge": 0, "method": "HSE06", "net_spin_μB": 1, "structure": "One Nb lies 0.36 Å along the normal and 0.15 Å sideways from a site of Sn, with 6 Se at 2.46, 2.57 (×2), 2.69 (×2) and 2.85 Å.", "largest_moments_μB": ["Nb 0.66"], "Bader_charges_e": ["Nb +1.76"], "one_electron_levels_in_the_gap_eV": {"HSE06": ["0.48: up, filled, 48% on Se, 37% on Nb, 16% on Sn", "1.32: up, empty, 58% on Se, 27% on Sn, 14% on Nb"], "r²SCAN+rVV10 with spin–orbit coupling": ["0.54: filled", "0.86: empty", "0.92 (×2): empty"]}, "nearest_atoms": ["Nb 0.00 0.00 -0.41", "Se 0.00 -2.06 -1.76", "Se 0.00 2.18 1.42", "Se 1.78 -0.88 1.40", "Se -1.78 -0.88 1.40", "Se -1.91 1.24 -1.59", "Se 1.91 1.24 -1.59", "Sn -1.97 -3.15 0.00", "Sn 1.97 -3.15 0.00", "Sn -1.88 3.45 0.04", "Sn 1.89 3.45 0.04", "Sn 3.83 0.15 -0.03", "Sn -3.82 0.15 -0.02"]}, {"charge": -1, "method": "HSE06", "net_spin_μB": 2, "structure": "One Nb lies on a site of Sn, with 6 Se at 2.64 Å.", "largest_moments_μB": ["Nb 1.17", "Se 0.06", "Se 0.06", "Se 0.06", "Se 0.06", "Se 0.06", "Se 0.06"], "Bader_charges_e": ["Nb +1.69"], "one_electron_levels_in_the_gap_eV": {"HSE06": ["0.66 (×2): up, filled, 44% on Se, 39% on Nb, 17% on Sn"], "r²SCAN+rVV10 with spin–orbit coupling": ["0.60 (×2): filled"]}, "charge_correction_eV": 0.55, "nearest_atoms": ["Nb 0.00 0.00 0.00", "Se 1.87 1.08 -1.52", "Se 0.00 -2.16 -1.53", "Se -1.87 -1.08 1.52", "Se -1.87 1.08 -1.53", "Se 0.00 2.16 1.53", "Se 1.86 -1.08 1.53", "Sn -1.90 3.29 0.00", "Sn 1.90 -3.29 0.01", "Sn 1.90 3.29 0.01", "Sn -3.80 0.00 -0.01", "Sn 3.80 0.00 0.01", "Sn -1.90 -3.29 -0.01"], "next_states_found": [{"higher_by_eV": {"HSE06": 0.23}, "net_spin_μB": 0, "structure": "One Nb lies 0.39 Å along the normal and 0.14 Å sideways from a site of Sn, with 6 Se at 2.48, 2.53 (×2), 2.66 (×2) and 2.85 Å."}]}], "run_times": ["r²SCAN+rVV10 single point in our DFT code (36 atoms): 18 s on 4 vCPUs (AMD EPYC).", "r²SCAN+rVV10 rough relaxations of the search, up to eight in turn, in our DFT code, 14 runs (36 atoms): 37 to 1,022 s each on 4 vCPUs (AMD EPYC 9755).", "relaxations with a learned potential, and not DFT (36 atoms): 5 s on one shared H100.", "r²SCAN+rVV10 single point in our DFT code, 5 runs (108 atoms): 45 to 211 s each on 16 vCPUs (AMD EPYC, AMD EPYC 9755, Intel Xeon 6975P-C).", "r²SCAN+rVV10 relaxation in our DFT code, 9 runs (108 atoms): 181 to 577 s each on 16 vCPUs (AMD EPYC 9755, Intel Xeon 6975P-C).", "HSE06 single point in our DFT code (108 atoms): 14 s on one H200.", "HSE06 relaxation in our DFT code, 9 runs (108 atoms): 16 to 42 s each on one H100.", "HSE06 search for a lower electronic state in our DFT code, 4 runs (108 atoms): 47 to 85 s each on one H100.", "r²SCAN+rVV10 search for a lower electronic state in our DFT code, 4 runs (108 atoms): 391 to 2,066 s each on 16 vCPUs (AMD EPYC 9755, Intel Xeon Platinum 8488C).", "screened hybrid single point in our DFT code (108 atoms): 36 s on one H200.", "screened hybrid single point with a search for a lower electronic state in our DFT code, 3 runs (108 atoms): 57 to 146 s each on one H100.", "rev-vdW-DF2 single point in our DFT code (108 atoms): 47 s on 16 vCPUs (AMD EPYC).", "rev-vdW-DF2 relaxation with a search for a lower electronic state in our DFT code, 3 runs (108 atoms): 169 to 578 s each on 16 vCPUs (AMD EPYC 9755).", "r²SCAN+rVV10 spin–orbit single point in our DFT code (108 atoms): 14 s on one H200.", "r²SCAN+rVV10 spin–orbit single point with a search for a lower electronic state in our DFT code, 3 runs (108 atoms): 21 to 38 s each on one H100."]}